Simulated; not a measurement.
{"formula": "SrCaCu2F8", "space_group": "I-4", "property": "piezoelectric response", "method": {"name": "r²SCAN, from the Berry phases and stresses of strained cells, the Born charges and the vibrations at Γ, at 0 K, with those charges from Berry phases, and with the electronic permittivity in HSE06, in its magnetic order", "program": "dft", "known_error": "In our tests of r²SCAN on three crystals like wurtzite, d₃₃ was 2 to 20% from the measured one, and a soft crystal's coefficients, or those whose electrons' and atoms' parts largely cancel, can be much further off; none of those tests was on a magnet."}, "notes": ["Perturbation theory here doesn't take r²SCAN with spin, so the electronic permittivity, on which k² and g rest in part, is HSE06's. In our tests HSE06's electronic permittivity was 5% below the measured one in MnO, and 7 to 25% below PBEsol+U's in four oxides.", "The coefficients are the independent ones of one domain, in Voigt's notation, with x along a and y in the plane of a and b. e is for a held strain, and d for a free crystal. Both change sign in the inverted crystal.", "The remaining notes are on the crystal's structure and ground state.", "r²SCAN can choose the wrong magnetic order, or give one to a crystal that really has none."], "caution": "The crystal's structure or ground state is in some doubt; see the notes after the results.", "values": {"largest_longitudinal_e_C_per_m2": 0.1, "largest_longitudinal_d_pC_per_N": 2.5, "largest_shear_d_pC_per_N": 13.1, "size_of_hydrostatic_d_pC_per_N": 0.0, "largest_longitudinal_g_mV_m_per_N": 35.0, "largest_thickness_coupling_k2_percent": 0.1, "largest_shear_thickness_coupling_k2_percent": 0.9, "largest_clamped_film_e31f_C_per_m2": 0.29, "largest_harvesting_figure_GPa": 0.95, "e_C_per_m2": {"e14": 0.01, "e15": 0.0, "e31": 0.2, "e36": -0.17}, "d_pC_per_N": {"d14": 0.3, "d15": 0.1, "d31": 5.8, "d36": -6.1}, "elastic_constants_GPa": {"C11": 138, "C12": 90.1, "C13": 54.0, "C33": 72.5, "C44": 25.0, "C66": 51.0, "C16": 12.4}}, "structure": {"cell": {"a": 5.539, "c": 10.559}, "sites": [["Sr", "2a", 0, 0, 0], ["Ca", "2c", 0, 0.5, 0.25], ["Cu", "2b", 0, 0, 0.5], ["Cu", "2d", 0, 0.5, 0.75], ["F", "8g", 0.1286, 0.2946, 0.4405], ["F", "8g", 0.1558, 0.7864, 0.8034]], "relaxed_in": "r²SCAN", "starting_structure": "a calculated one from the Alexandria database"}, "ground_state": {"method": "r²SCAN", "program": "dft", "energy_above_hull_meV_per_atom": 80, "magnetic_order": "ferrimagnetic"}, "notes_on_the_results": {"notes": ["The longitudinal e is largest in size along (x, y, z) = (0.26, 0.77, 0.58), at −0.10 C/m². Of that, 0.00 comes from the electrons with the atoms held, and −0.10 from the atoms' shifts, to which the vibration at 71 cm⁻¹ (80% Cu, by kinetic energy) gives −0.13.", "A plate's most nearly longitudinal thickness vibration has a coupling k² of up to 0.1%, with the plate's normal along (x, y, z) = (0.23, 0.76, 0.61). Along it, the static permittivity with the cell held is 8.5, and the stiffness against stretching is 111 GPa. A shear thickness vibration's k² is up to 0.9%, with the normal along (x, y, z) = (0.64, 0.45, 0.62). Its motion is along (x, y, z) = (−0.56, 0.83, −0.02), with an e of 0.12 C/m² in size and a stiffness at zero field of 21.2 GPa. The static permittivity along that normal is 8.5.", "In a film that its substrate holds in the plane, the transverse coefficient e₃₁,f, which is the charge on its faces for a stretch in the plane, is up to 0.29 C/m² in size, with the film's normal along (x, y, z) = (0.18, 0.52, 0.84). With that normal, e₃₁,f is +0.29 C/m² for a stretch along (x, y, z) = (0.95, −0.32, −0.01), against −0.09 for one across that. Of the +0.29, −0.01 comes from the electrons with the atoms held, and +0.30 from the atoms' shifts, to which the vibration at 71 cm⁻¹ (80% Cu, by kinetic energy) gives +0.38. The harvesting figure e₃₁,f²/ε is up to 0.95 GPa, with the normal along (x, y, z) = (0.22, 0.60, 0.76), where the film's relative permittivity is 9.7.", "In size, the largest longitudinal d is 2.5 pC/N, along (x, y, z) = (0.18, 0.80, 0.58). The largest voltage coefficient g of a plate with electrodes on its faces, which is d over the free crystal's permittivity, both along its normal, is 35.0 mV m/N, along (x, y, z) = (0.19, 0.85, 0.49). The largest shear coefficient of any cut is 13.1 pC/N in size, with the field along c, and the shear in the plane normal to the field. The crystal isn't polar, so an equal pressure on all sides gives no polarisation.", "For comparison, the crystal was relaxed again and calculated wholly in PBEsol, with a U of 7 eV on Cu. Its volume there is 0.3% larger. Its gap on the k-mesh is then 3.35 eV. That gives a largest longitudinal e of 0.18 C/m² and d of 5.5 pC/N. That relaxation, and any run in PBEsol with phonons or Berry phases, count in this record's times, but not in its values.", "The remaining notes are on the crystal's structure and ground state.", "Its opposed Cu moments are equal, as in an antiferromagnet, and it counts as ferrimagnetic only because no symmetry relates their sites.", "Without a U, the gap in r²SCAN of a compound with moments on an open d shell can be several times too narrow."]}, "run_times": {"this_property": ["r²SCAN finite-difference Γ-point phonons with their ground state (12 atoms, 5×5×5 k-mesh, spin-polarised): 1.7 min on 16 vCPUs (AMD EPYC).", "r²SCAN single point with Berry-phase polarisation, 2 runs (12 atoms, 6×6×6 k-mesh, spin-polarised): 14 to 19 s each on 4 vCPUs (AMD EPYC).", "r²SCAN single point with Berry-phase polarisation, 24 runs (12 atoms, 6×6×6 k-mesh, spin-polarised): 9 to 47 s each on 16 vCPUs, summing to 6.8 min.", "HSE06 single point (12 atoms, 32 k-points, spin-polarised): 16 s on 16 vCPUs (AMD EPYC).", "HSE06 DFPT permittivity and Born charges with their ground state (12 atoms, 32 k-points, further k-points of its own for the field's response, spin-polarised): 1.7 min on 16 vCPUs (AMD EPYC).", "PBEsol+U single point, 5 runs (12 atoms, spin-polarised): from 9 s (32 k-points, light settings) to 42 s (245 k-points) on 4 vCPUs (Intel Xeon), summing to 89 s.", "PBEsol+U search for the lowest filling of the orbitals, 2 runs (12 atoms, 16 k-points, spin-polarised, light settings): 7 to 14 s each on 4 vCPUs (Intel Xeon).", "PBEsol+U relaxation (12 atoms, 4×4×4 k-mesh, spin-polarised, 7 steps): 23 s on 4 vCPUs (Intel Xeon).", "PBEsol+U single point with band energies (12 atoms, 245 k-points, bands at 83 k-points, spin-polarised): 17 s on 16 vCPUs (AMD EPYC).", "PBEsol+U single point with band energies (12 atoms, 245 k-points, bands at 34 k-points, spin-polarised): 42 s on 4 vCPUs (Intel Xeon).", "PBEsol+U DFPT Γ-point phonons, permittivity and Born charges with their ground state (12 atoms, 75 k-points, further k-points of its own for the field's response, spin-polarised): 54 s on 16 vCPUs (Intel Xeon).", "PBEsol+U single point with Berry-phase polarisation, 5 runs (12 atoms, 5×5×5 k-mesh, spin-polarised): 8 to 24 s each on 4 vCPUs (AMD EPYC), summing to 87 s.", "Together these used 3.4 vCPU-hours."]}}